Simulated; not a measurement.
{"formula": "Mg5CdO6", "space_group": "C2/m", "property": "point defect", "of": {"defect": "Mg vacancy", "site": ["Mg", "4h", 0, 0.1675, 0.5]}, "method": {"name": "HSE06 supercell at one k-point, with the atoms held where r²SCAN left them after a search in PBEsol, and corrected for its size", "program": "VASP 6.6.1, with our DFT code for the band gap and the permittivities, and pydefect 0.10.1 for the correction", "known_error": "This sort of defect wasn't checked systematically, but donors' levels deeper than 0.1 eV were 0.3 eV from measured ones on average, and anion vacancies' 0.5 eV; it binds localised holes less deeply than our study in r²SCAN, by up to 2 eV in the widest gaps."}, "notes": ["At a charge of 0 or above, the vacancy's holes can bond the anions around it in many ways. So further starting structures brought those anions together, or moved one towards the empty site. The most promising new structures, if any, were also relaxed in r²SCAN, and count where it finds them clearly lower. A still lower one isn't ruled out.", "Only the nearest neighbours are listed, so longer bonds may be left out.", "The remaining notes are on the crystal's structure and ground state.", "The gap in r²SCAN is typically 20 to 30% too narrow, by our tests."], "caution": "Some of these results are doubtful; see the notes after them.", "structure": {"cell": {"a": 5.284, "b": 9.145, "c": 5.275, "beta": 109.63}, "sites": [["Mg", "2a", 0, 0, 0], ["Mg", "4g", 0, 0.3331, 0], ["Mg", "4h", 0, 0.1675, 0.5], ["Cd", "2d", 0, 0.5, 0.5], ["O", "4i", 0.2371, 0, 0.7657], ["O", "8j", 0.2373, 0.1761, 0.2434]], "relaxed_in": "r²SCAN", "starting_structure": "a calculated one from the Alexandria database"}, "values": {"host_band_gap_eV": 4.55, "stable_charges": null, "transition_levels": [{"charges": "+2/-1", "above_valence_band_eV": null, "below_conduction_band_eV": null}, {"charges": "-1/-2", "above_valence_band_eV": null, "below_conduction_band_eV": null}]}, "ground_state": {"method": "r²SCAN", "program": "our DFT code", "energy_above_hull_meV_per_atom": 55, "magnetic_order": "none"}, "notes_on_the_results": {"notes": ["Charges from +4 to −2 were calculated, in a supercell of 96 atoms whose images lie 10.6 Å apart. There, at one mean-value k-point, away from Γ, VASP relaxed 44 defect structures with PBEsol, and then, with r²SCAN, the best at each charge that the defect held. A relaxation stops, often at its first step in the second functional, once it is predicted to gain under 4 meV more in the first or 8 meV in the second, and that gain is counted. One that runs out of steps may have up to 50 meV left. The size correction (after Kumagai and Oba) uses a static permittivity of 12.3 to 13.0 by axis. Of three sites it is on the one that is lowest at a charge of −2, by 0.20 and 0.28 eV in PBEsol. Its other charges were started only there, and on another site its levels may differ.", "VASP then ran HSE06 on three of the defect's structures and on the perfect cell, with the atoms held. Those are the states that were stable in r²SCAN or might become so, and the hybrid hasn't tested any other charge. The valence-band top is the perfect cell's highest level, moved by r²SCAN's step from its k-point to the true top, and the gap of 4.6 eV is HSE06's by our DFT code.", "As the Fermi level rises through the gap, the defect's charge seems to go from +2 to −1, then −2. (+2/−1) isn't settled: at a charge of −1, the study in r²SCAN, with self-interaction taken out, traps its hole, and the hybrid binds it less than that study does, and by under 0.6 eV if at all, on a structure from that study. The charge of +2 may not be stable at all, since the state at a charge of 0 may lie lower. (−1/−2) isn't settled: at a charge of −1, the study in r²SCAN, with self-interaction taken out, traps its hole, and the hybrid binds it less than that study does, and by under 0.6 eV if at all, on a structure from that study.", "Counting from the valence-band top, the study from r²SCAN's energies, in the same gap, has (+2/0) not settled; (0/−1) not settled; (−1/−2) at 1.21 eV. That study's energy at a charge of −1 isn't plain r²SCAN's, whose self-interaction tends to spread a carrier. The trapped hole's energy is taken from its orbital, as calculated in the same structure without that carrier. Not all of that study's levels are settled.", "At a charge of −2, its 6 nearest O (at first 2.13 to 2.17 Å away) move about 0.2 Å outwards. At a charge of +2, one O atom nearby moves 1.7 Å, into the empty site, and then has 2 O at 1.50 Å.", "At a charge of +2, HSE06 leaves a force of 1.3 eV/Å, net of any in the perfect cell, on an atom, so that state might gain up to some tenths of an eV by relaxing. With self-interaction taken out, the study in r²SCAN traps a hole 1.21 eV from the valence-band top, at a charge of −1. Methods can differ by half an eV or more on such a carrier, even on one structure.", "These further numbers aren't settled. A state at a charge of −1 isn't counted, since a carrier is bound less than in r²SCAN with its self-interaction taken out. If it is counted, then by HSE06's own states, at +2, −1 and −2, (+2/−1) lies 0.31 eV above the valence-band top, and (−1/−2) lies 0.58 eV above the valence-band top.", "HSE06 often makes so wide a gap too narrow, by a few tenths of an eV or, in the widest, by over 2 eV, so levels may lie further from one edge or both than is given, and one just inside the true gap may be missed."]}, "run_times": {"this_property": ["Our DFT code, r²SCAN single point (12 atoms, 100 k-points): 6 s on 4 vCPUs (AMD EPYC).", "Our DFT code, HSE06 single point with band energies (12 atoms, 36 k-points, bands at 1 k-point): 17 s on 16 vCPUs (AMD EPYC).", "Our DFT code, r²SCAN single point with band energies (12 atoms, 180 k-points, bands at 4 k-points): 9 s on 4 vCPUs (AMD EPYC).", "Our DFT code, r²SCAN DFPT Γ-point phonons, permittivity and Born charges with their ground state (12 atoms, 100 k-points, further k-points of its own for the field's response): 24 s on 16 vCPUs (AMD EPYC).", "pydefect, finite-size charge corrections, 45 runs: 1 to 4 s each on 4 vCPUs, summing to 1.8 min.", "Its runs, timed or not, include those on the perfect crystal, and the semilocal search for the defect's structures."]}}